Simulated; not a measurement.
{"formula": "Cs2HoYSe4", "space_group": "P2/m", "property": "electric field gradients and quadrupole couplings", "method": {"name": "r²SCAN+rVV10", "program": "our DFT code", "known_error": "In our tests on 74 crystals, 83 quadrupole couplings of various elements lay typically 10% from the measured ones, and within 25% four times in five, though small ones can be far off."}, "notes": ["The gradients are for atoms at rest. Vzz is the tensor's principal value of largest size. A coupling is the size of eQVzz/h, for the isotope's tabulated quadrupole moment Q (Stone, IAEA, INDC(NDS)-0833, 2021). A site's number counts its element's sites in the structure's order.", "Any hyperfine field from the 4f moments of Ho is left out.", "The remaining notes are on the crystal's structure and ground state.", "Ho is calculated as trivalent, with its 4f electrons held in the core, so their moment and levels are left out. Its PAW file is pslibrary's, regenerated with an added f projector that was set by agreement with VASP.", "The gap in r²SCAN+rVV10 is usually too narrow, but the 4f levels that are left out, above all Pr's and Tb's, can really lie inside a wide gap, and make the real one narrower still."], "values": {"sites": {"Cs1": {"Vzz_1e21_V_per_m2": -15.5, "asymmetry": 0.01, "Vzz_axis": "at 43° to its shortest bond (to Se)", "isotope": "133Cs", "quadrupole_coupling_size_MHz": 1.28, "highest_NQR_line_MHz": 0.275}, "Cs2": {"Vzz_1e21_V_per_m2": -15.3, "asymmetry": 0.01, "Vzz_axis": "at 43° to its shortest bond (to Se)", "isotope": "133Cs", "quadrupole_coupling_size_MHz": 1.27, "highest_NQR_line_MHz": 0.271}, "Ho": {"Vzz_1e21_V_per_m2": null}, "Y": {"Vzz_1e21_V_per_m2": 1.51, "asymmetry": 0.08}, "Se1": {"Vzz_1e21_V_per_m2": -0.66, "asymmetry": 0.31}, "Se2": {"Vzz_1e21_V_per_m2": -0.46, "asymmetry": 0.27}}}, "structure": {"cell": {"a": 7.271, "b": 4.201, "c": 8.653, "beta": 106.26}, "sites": [["Cs", "1a", 0, 0, 0], ["Cs", "1e", 0.5, 0.5, 0], ["Ho", "1f", 0, 0.5, 0.5], ["Y", "1g", 0.5, 0, 0.5], ["Se", "2m", 0.227, 0, 0.6861], ["Se", "2n", 0.2695, 0.5, 0.3132]], "relaxed_in": "r²SCAN+rVV10", "starting_structure": "a calculated one from the Alexandria database"}, "ground_state": {"method": "r²SCAN+rVV10", "program": "our DFT code", "energy_above_hull_meV_per_atom": 1, "magnetic_order_without_4f_moments": "none"}, "notes_on_the_results": {"notes": ["In 10²¹ V/m², Vzz comes out as +2.92 (asymmetry 0.06) at Ho. That isn't given as a value, since the 4f electrons are frozen as a round shell, which leaves out their own gradient."]}, "run_times": {"this_property": ["Our DFT code, r²SCAN+rVV10 single point with electric field gradients (8 atoms, 144 k-points): 31 s on 4 vCPUs (Intel Xeon)."]}}